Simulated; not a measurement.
{"formula": "Ga4SnSe7", "space_group": "Pc", "property": "an insulator's band gap by Slater's half-occupation idea, a semilocal stand-in for GW", "method": {"name": "the DFT-1/2 method, starting from the crystal as relaxed in r²SCAN+rVV10", "program": "VASP 6.6.1; Quantum ESPRESSO 7.5 for the free atoms' tabulated potentials", "run_in": "PBEsol-1/2", "in_general": "Ferreira, Marques and Teles's method (2008) adds to PBEsol the change in an atom's potential on losing half an electron, cut off to give the widest gap. It is self-consistent, without spin–orbit coupling. Against Tran and Blaha's measured gaps (2017), ours average 0.3 eV too wide for 32 semiconductors (at worst 1.0), and too narrow for five wide-gap oxides (0.5), seven wide-gap halides (1.0), and copper(I) oxide and halides (0.9). Quantum ESPRESSO's atomic code gives that change in the potential, and VASP the levels. Our own scripts trim the change, add it to the PAW data, choose the shells and radii, and find the band edges.", "caveats": ["Its base functional and its rule for d shells were kept here partly because the alternatives overshot measured gaps further, and this crystal may have been among those compared."]}, "caution": "Some of these results are doubtful; see the notes after them.", "structure": {"cell": {"a": 7.592, "b": 6.676, "c": 13.044, "beta": 106.78}, "sites": [["Ga", "2a", 0, 0.0614, 0], ["Ga", "2a", 0.2489, 0.4238, 0.5076], ["Ga", "2a", 0.3726, 0.2476, 0.2429], ["Ga", "2a", 0.5031, 0.073, 0.0028], ["Sn", "2a", 0.847, 0.3685, 0.1936], ["Se", "2a", 0.0909, 0.0583, 0.194], ["Se", "2a", 0.2115, 0.2444, 0.9232], ["Se", "2a", 0.3727, 0.413, 0.695], ["Se", "2a", 0.487, 0.2683, 0.4393], ["Se", "2a", 0.6096, 0.0537, 0.1965], ["Se", "2a", 0.7293, 0.2676, 0.9535], ["Se", "2a", 0.9539, 0.2745, 0.4344]], "relaxed_in": "r²SCAN+rVV10", "starting_structure": "a measured one from the Crystallography Open Database"}, "values": {"band_gap_in_PBEsol-1/2_in_eV": 2.29, "excess_of_the_least_direct_gap_over_the_band_gap_in_PBEsol-1/2_in_eV": 0.16}, "notes_on_the_results": {"notes": ["Band gap in PBEsol-1/2, by VASP, on the structure that r²SCAN+rVV10 gave: 2.29 eV, indirect, from the zone-boundary point k = (0.5, 0, 0) to Γ. The least direct gap is 2.45 eV, at Γ. Here k is in the reciprocal axes of the conventional cell.", "In plain PBEsol, the valence top's projection on the atoms' orbitals is 81% Se p. Half an electron was taken from Se 4p.", "The radius was scanned on a coarser k-mesh, where plain PBEsol gives a gap of 1.67 eV. With Se 4p's potential cut off at 1.66, 1.94 and 2.27 Å, the gap is 2.24, 2.26 and 1.94 eV, so 1.81 Å was taken, at the peak of a curve through those.", "With the correction, Sn 5s holds 21% of the top on that mesh, short of the quarter from which a shell is corrected. Correcting it too would give 2.53 eV there, in place of 2.29. That threshold is only a convention, and a like crystal may fall on its other side.", "With the correction, the projection is 68% Se p and 22% Sn s at the valence top, and 45% Ga s, 28% Se p and 18% Se s at the conduction bottom. The tin and lead chalcogenides that we tested have such a top too, and their gaps came out too wide by about 0.6 eV or more, partly for want of spin–orbit coupling.", "Band gap in r²SCAN+rVV10 itself, by our DFT code in the ground state: 2.14 eV, indirect, from the zone-boundary point k = (0.5, 0, 0) to Γ."], "on_the_method": {"caveats": ["With the correction, the projection is 68% Se p and 22% Sn s at the valence top, and 45% Ga s, 28% Se p and 18% Se s at the conduction bottom. The tin and lead chalcogenides that we tested have such a top too, and their gaps came out too wide by about 0.6 eV or more, partly for want of spin–orbit coupling."]}}, "run_times": {"this_calculation": ["VASP, PBEsol-1/2 ground state and band-edge search, with the coarser runs that choose the correction (24 atoms, 18 k-points): 29 min on 16 vCPUs (AMD EPYC)."]}}